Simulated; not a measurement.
{"formula": "K2BaPuO4", "space_group": "P2/m", "property": "band gap", "method": {"name": "HSE06, without phonons or spin–orbit coupling", "program": "dft", "known_error": "We have no test on such magnets, and in our tests on four magnetic dioxides of actinides HSE06 missed the measured gap by 0.3 eV on average."}, "notes": ["Whether the gap is direct is judged in the zone of the magnetic cell, which is twice as large as the crystal's primitive cell and folds its bands.", "Spin–orbit coupling, which is left out, splits a partly filled f shell, and may change this gap markedly.", "The remaining notes are on the crystal's structure and ground state.", "A partly filled 5f shell has several states in r²SCAN, and a calculation can end in one that is up to 0.1 eV per atom above the lowest, with another gap and another ranking of the magnetic orders.", "r²SCAN puts the filled 5f levels of plutonium too high and the empty ones too low, so the real gap may be much wider than r²SCAN's, as it was by 1.5 to 2 eV in our tests of three dioxides.", "r²SCAN can choose the wrong magnetic order, or give one to a crystal that really has none."], "caution": "The crystal's structure or ground state is in some doubt; see the notes after the results.", "values": {"band_gap_eV": 3.1, "gap_type": "indirect", "least_direct_gap_eV": 3.28, "band_gap_with_spin_orbit_eV": null}, "structure": {"cell": {"a": 6.598, "b": 3.665, "c": 6.596, "beta": 110.9}, "sites": [["K", "1a", 0, 0, 0], ["K", "1e", 0.5, 0.5, 0], ["Ba", "1f", 0, 0.5, 0.5], ["Pu", "1g", 0.5, 0, 0.5], ["O", "2m", 0.2924, 0, 0.6889], ["O", "2n", 0.2937, 0.5, 0.3043]], "relaxed_in": "r²SCAN", "starting_structure": "a calculated one from the Alexandria database"}, "ground_state": {"method": "r²SCAN", "program": "dft", "energy_above_hull_meV_per_atom": 30, "band_gap_eV": 1.27, "band_gap_with_spin_orbit_eV": 1.07, "magnetic_order": "antiferromagnetic"}, "notes_on_the_results": {"notes": ["HSE06 with spin–orbit coupling isn't set up here for magnets. The change that the coupling makes in r²SCAN would leave a gap of 2.91 eV, but what it does to this partly filled shell there needn't hold in HSE06.", "The remaining notes are on the crystal's structure and ground state.", "The ground state's moments on plutonium are the spins alone, without the orbital moments that spin–orbit coupling brings. The real moments on plutonium, and their order, may be quite different, or they may vanish."]}, "run_times": {"this_property": ["HSE06 single point with band energies, 2 runs (16 atoms, 3×3×3 k-mesh, bands at 5 k-points, spin-polarised): 5.8 to 6.7 min each on 16 vCPUs (Intel Xeon).", "PBEsol+U single point, 2 runs (16 atoms, 2×2×2 k-mesh, spin-polarised): 15 to 21 s each on 4 vCPUs (Intel Xeon).", "PBEsol+U search for the lowest filling of the orbitals (16 atoms, 2×2×2 k-mesh, spin-polarised, light settings): 78 s on 4 vCPUs (Intel Xeon).", "Together these used 3.5 vCPU-hours."]}}